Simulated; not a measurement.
{"series": "A molecule breaks one of a surface atom's bonds (the etchant: HCl; the proton's relay: none; the surface: α-cristobalite SiO₂(101) with 4.9 NH₂ per nm²; the site: 1; the atom's end groups at first: F; the kind of bond: one to the solid; the earlier steps' gas: HF)", "what_changes": "the number of earlier steps on that atom", "about": "These values are gathered from the members' own records, and the series may have further members that aren't given here. A pair of members is compared in the methods that have both. The methods disagree on it if two put it in opposite orders, each by more than any stated margin, and it's otherwise too close to tell if one is within that margin. Signs are counted likewise. A percentage is null where the mean size is within the margin. Agreement between methods doesn't show that they're right.", "quantities": [{"quantity": "the barrier from the lowest earlier minimum on the surface to the saddle, in eV", "methods_and_checks": ["Plane-wave PAW DFT on slabs in VASP 6.6.1, with no zero-point terms. A learned potential proposed the structures, r²SCAN+rVV10 converged them, and any other method is a single point on those. Where 17 saddles from the same search were set against experiments, mostly for small molecules on silicon and metals, r²SCAN+rVV10's energy from the gas was off by 0.38 eV on average (70% of their mean size), and too low in 16. Against seven measured activation energies of eliminations from silanes, halodisilanes and germanes in the gas, r²SCAN+rVV10 with zero-point terms was off by 0.18 eV on average (8%), and missed our mark on the changes between like reactions (0.28 eV off, or about 100% of their mean size). On those molecules ωB97M-V (7%) and CCSD(T) (5%) met our marks. The highest step of one atom's removal didn't predict the measured activation energies of eight whole etches of Si and SiO₂, and missed our mark. Three of those, all by halogens or their atoms, had a stage for which no path to a stable product was found, and the other five were off by 0.8 eV on average (about 80%). These checks, and any counts of repeated searches, are from calculations in our DFT code, another code. The quickest 26 of 28 steps that were searched afresh in both codes had the same sort of outcome, though in one a search found only a part of the path. Their r²SCAN+rVV10 barriers and other energies differed by a mean 0.018 eV (under 2%), and by at most 0.05 eV but for two reaction energies (0.13 and 0.28 eV), whose searches probably found different products. The other 2 weren't compared. RPBE has no dispersion term, so can put a state that dispersion binds, as it does a large adsorbed molecule, far too high. The methods' agreement is therefore also counted without it. A value “on a cluster” is a hybrid's on the slab, corrected to the named method on a cluster that is cut from it, and so isn't independent of that hybrid's."], "members": [{"member": "0, (*O)₃SiF, bond to *O (a back bond)", "note": "Its own record lists a doubt. In its adsorbed complex a proton is shared or has passed to a base.", "r²SCAN+rVV10": 1.75, "CCSD(T) on a cluster": 1.8, "HSE06-D3(BJ)": 1.81, "rev-vdW-DF2": 1.63, "RPBE": 1.78, "ωB97M-V on a cluster": 1.69}, {"member": "1, (*O)₂SiF₂, bond to *O (a back bond)", "note": "Its own record lists a doubt. In its adsorbed complex a proton is shared or has passed to a base.", "r²SCAN+rVV10": 1.62, "CCSD(T) on a cluster": 1.71, "HSE06-D3(BJ)": 1.67, "rev-vdW-DF2": 1.56, "RPBE": 1.74, "ωB97M-V on a cluster": 1.61}, {"member": "2, (*O)SiF₃, bond to *O (a back bond)", "note": "Its own record lists a doubt. In its adsorbed complex a proton is shared or has passed to a base.", "r²SCAN+rVV10": 1.79, "CCSD(T) on a cluster": 1.93, "HSE06-D3(BJ)": 1.85, "rev-vdW-DF2": 1.73, "RPBE": 1.89, "ωB97M-V on a cluster": 1.85}], "agreement": {"margin": 0.03, "all methods but CCSD(T) on a cluster and RPBE and ωB97M-V on a cluster": {"on_each_member's_sign": {"agree": 3, "disagree": 0}, "on_each_pair's_order": {"agree": 3, "disagree": 0}}, "all methods": {"on_each_member's_sign": {"agree": 3, "disagree": 0}, "on_each_pair's_order": {"agree": 3, "disagree": 0}}, "HSE06-D3(BJ) against r²SCAN+rVV10": {"on_each_member's_sign": {"agree": 3, "disagree": 0}, "on_each_pair's_order": {"agree": 3, "disagree": 0}, "mean_difference": 0.0567, "mean_absolute_difference_as_percent_of_the_mean_size": 3.3, "mean_absolute_difference_in_changes_between_members_as_percent_of_their_mean_size": 5.9}, "rev-vdW-DF2 against r²SCAN+rVV10": {"on_each_member's_sign": {"agree": 3, "disagree": 0}, "on_each_pair's_order": {"agree": 3, "disagree": 0}, "mean_difference": -0.08, "mean_absolute_difference_as_percent_of_the_mean_size": 4.7, "mean_absolute_difference_in_changes_between_members_as_percent_of_their_mean_size": 35.3}, "CCSD(T) on a cluster against r²SCAN+rVV10": {"on_each_member's_sign": {"agree": 3, "disagree": 0}, "on_each_pair's_order": {"agree": 3, "disagree": 0}, "mean_difference": 0.0933, "mean_absolute_difference_as_percent_of_the_mean_size": 5.4, "mean_absolute_difference_in_changes_between_members_as_percent_of_their_mean_size": 52.9}, "RPBE against r²SCAN+rVV10": {"on_each_member's_sign": {"agree": 3, "disagree": 0}, "on_each_pair's_order": {"agree": 3, "disagree": 0}, "mean_difference": 0.0833, "mean_absolute_difference_as_percent_of_the_mean_size": 4.8, "mean_absolute_difference_in_changes_between_members_as_percent_of_their_mean_size": 52.9}, "ωB97M-V on a cluster against r²SCAN+rVV10": {"on_each_member's_sign": {"agree": 3, "disagree": 0}, "on_each_pair's_order": {"agree": 3, "disagree": 0}, "mean_difference": -0.00333, "mean_absolute_difference_as_percent_of_the_mean_size": 2.5, "mean_absolute_difference_in_changes_between_members_as_percent_of_their_mean_size": 70.6}}}, {"quantity": "the largest rise on the whole way from the reactants to the products, any desorption included, in eV", "methods_and_checks": ["Plane-wave PAW DFT on slabs in VASP 6.6.1, with no zero-point terms. A learned potential proposed the structures, r²SCAN+rVV10 converged them, and any other method is a single point on those. Where 17 saddles from the same search were set against experiments, mostly for small molecules on silicon and metals, r²SCAN+rVV10's energy from the gas was off by 0.38 eV on average (70% of their mean size), and too low in 16. Against seven measured activation energies of eliminations from silanes, halodisilanes and germanes in the gas, r²SCAN+rVV10 with zero-point terms was off by 0.18 eV on average (8%), and missed our mark on the changes between like reactions (0.28 eV off, or about 100% of their mean size). On those molecules ωB97M-V (7%) and CCSD(T) (5%) met our marks. The highest step of one atom's removal didn't predict the measured activation energies of eight whole etches of Si and SiO₂, and missed our mark. Three of those, all by halogens or their atoms, had a stage for which no path to a stable product was found, and the other five were off by 0.8 eV on average (about 80%). These checks, and any counts of repeated searches, are from calculations in our DFT code, another code. The quickest 26 of 28 steps that were searched afresh in both codes had the same sort of outcome, though in one a search found only a part of the path. Their r²SCAN+rVV10 barriers and other energies differed by a mean 0.018 eV (under 2%), and by at most 0.05 eV but for two reaction energies (0.13 and 0.28 eV), whose searches probably found different products. The other 2 weren't compared. RPBE has no dispersion term, so can put a state that dispersion binds, as it does a large adsorbed molecule, far too high. The methods' agreement is therefore also counted without it. A value “on a cluster” is a hybrid's on the slab, corrected to the named method on a cluster that is cut from it, and so isn't independent of that hybrid's."], "members": [{"member": "0, (*O)₃SiF, bond to *O (a back bond)", "note": "Its own record lists a doubt. In its adsorbed complex a proton is shared or has passed to a base.", "r²SCAN+rVV10": 1.75, "CCSD(T) on a cluster": 1.8, "HSE06-D3(BJ)": 1.81, "rev-vdW-DF2": 1.63, "RPBE": 1.78, "ωB97M-V on a cluster": 1.69}, {"member": "1, (*O)₂SiF₂, bond to *O (a back bond)", "note": "Its own record lists a doubt. In its adsorbed complex a proton is shared or has passed to a base.", "r²SCAN+rVV10": 1.62, "CCSD(T) on a cluster": 1.71, "HSE06-D3(BJ)": 1.67, "rev-vdW-DF2": 1.56, "RPBE": 1.74, "ωB97M-V on a cluster": 1.61}, {"member": "2, (*O)SiF₃, bond to *O (a back bond)", "note": "Its own record lists a doubt. In its adsorbed complex a proton is shared or has passed to a base.", "r²SCAN+rVV10": 1.79, "CCSD(T) on a cluster": 1.93, "HSE06-D3(BJ)": 1.85, "rev-vdW-DF2": 1.73, "RPBE": 1.89, "ωB97M-V on a cluster": 1.85}], "agreement": {"margin": 0.03, "all methods but CCSD(T) on a cluster and RPBE and ωB97M-V on a cluster": {"on_each_member's_sign": {"agree": 3, "disagree": 0}, "on_each_pair's_order": {"agree": 3, "disagree": 0}}, "all methods": {"on_each_member's_sign": {"agree": 3, "disagree": 0}, "on_each_pair's_order": {"agree": 3, "disagree": 0}}, "HSE06-D3(BJ) against r²SCAN+rVV10": {"on_each_member's_sign": {"agree": 3, "disagree": 0}, "on_each_pair's_order": {"agree": 3, "disagree": 0}, "mean_difference": 0.0567, "mean_absolute_difference_as_percent_of_the_mean_size": 3.3, "mean_absolute_difference_in_changes_between_members_as_percent_of_their_mean_size": 5.9}, "rev-vdW-DF2 against r²SCAN+rVV10": {"on_each_member's_sign": {"agree": 3, "disagree": 0}, "on_each_pair's_order": {"agree": 3, "disagree": 0}, "mean_difference": -0.08, "mean_absolute_difference_as_percent_of_the_mean_size": 4.7, "mean_absolute_difference_in_changes_between_members_as_percent_of_their_mean_size": 35.3}, "CCSD(T) on a cluster against r²SCAN+rVV10": {"on_each_member's_sign": {"agree": 3, "disagree": 0}, "on_each_pair's_order": {"agree": 3, "disagree": 0}, "mean_difference": 0.0933, "mean_absolute_difference_as_percent_of_the_mean_size": 5.4, "mean_absolute_difference_in_changes_between_members_as_percent_of_their_mean_size": 52.9}, "RPBE against r²SCAN+rVV10": {"on_each_member's_sign": {"agree": 3, "disagree": 0}, "on_each_pair's_order": {"agree": 3, "disagree": 0}, "mean_difference": 0.0833, "mean_absolute_difference_as_percent_of_the_mean_size": 4.8, "mean_absolute_difference_in_changes_between_members_as_percent_of_their_mean_size": 52.9}, "ωB97M-V on a cluster against r²SCAN+rVV10": {"on_each_member's_sign": {"agree": 3, "disagree": 0}, "on_each_pair's_order": {"agree": 3, "disagree": 0}, "mean_difference": -0.00333, "mean_absolute_difference_as_percent_of_the_mean_size": 2.5, "mean_absolute_difference_in_changes_between_members_as_percent_of_their_mean_size": 70.6}}}, {"quantity": "the saddle's energy from the gas, in eV", "methods_and_checks": ["Plane-wave PAW DFT on slabs in VASP 6.6.1, with no zero-point terms. A learned potential proposed the structures, r²SCAN+rVV10 converged them, and any other method is a single point on those. Where 17 saddles from the same search were set against experiments, mostly for small molecules on silicon and metals, r²SCAN+rVV10's energy from the gas was off by 0.38 eV on average (70% of their mean size), and too low in 16. Against seven measured activation energies of eliminations from silanes, halodisilanes and germanes in the gas, r²SCAN+rVV10 with zero-point terms was off by 0.18 eV on average (8%), and missed our mark on the changes between like reactions (0.28 eV off, or about 100% of their mean size). On those molecules ωB97M-V (7%) and CCSD(T) (5%) met our marks. The highest step of one atom's removal didn't predict the measured activation energies of eight whole etches of Si and SiO₂, and missed our mark. Three of those, all by halogens or their atoms, had a stage for which no path to a stable product was found, and the other five were off by 0.8 eV on average (about 80%). These checks, and any counts of repeated searches, are from calculations in our DFT code, another code. The quickest 26 of 28 steps that were searched afresh in both codes had the same sort of outcome, though in one a search found only a part of the path. Their r²SCAN+rVV10 barriers and other energies differed by a mean 0.018 eV (under 2%), and by at most 0.05 eV but for two reaction energies (0.13 and 0.28 eV), whose searches probably found different products. The other 2 weren't compared. RPBE has no dispersion term, so can put a state that dispersion binds, as it does a large adsorbed molecule, far too high. The methods' agreement is therefore also counted without it. A value “on a cluster” is a hybrid's on the slab, corrected to the named method on a cluster that is cut from it, and so isn't independent of that hybrid's."], "members": [{"member": "0, (*O)₃SiF, bond to *O (a back bond)", "note": "Its own record lists a doubt. In its adsorbed complex a proton is shared or has passed to a base.", "r²SCAN+rVV10": 1.03, "CCSD(T) on a cluster": 1.27, "HSE06-D3(BJ)": 1.1, "rev-vdW-DF2": 0.99, "RPBE": 1.48, "ωB97M-V on a cluster": 1.11}, {"member": "1, (*O)₂SiF₂, bond to *O (a back bond)", "note": "Its own record lists a doubt. In its adsorbed complex a proton is shared or has passed to a base.", "r²SCAN+rVV10": 0.92, "CCSD(T) on a cluster": 1.2, "HSE06-D3(BJ)": 0.99, "rev-vdW-DF2": 0.91, "RPBE": 1.45, "ωB97M-V on a cluster": 1.07}, {"member": "2, (*O)SiF₃, bond to *O (a back bond)", "note": "Its own record lists a doubt. In its adsorbed complex a proton is shared or has passed to a base.", "r²SCAN+rVV10": 0.84, "CCSD(T) on a cluster": 1.18, "HSE06-D3(BJ)": 0.96, "rev-vdW-DF2": 0.87, "RPBE": 1.51, "ωB97M-V on a cluster": 1.04}], "agreement": {"margin": 0.03, "all methods but CCSD(T) on a cluster and RPBE and ωB97M-V on a cluster": {"on_each_member's_sign": {"agree": 3, "disagree": 0}, "on_each_pair's_order": {"agree": 2, "disagree": 0, "too_close_to_tell": 1}}, "all methods": {"on_each_member's_sign": {"agree": 3, "disagree": 0}, "on_each_pair's_order": {"agree": 0, "disagree": 1, "too_close_to_tell": 2}}, "HSE06-D3(BJ) against r²SCAN+rVV10": {"on_each_member's_sign": {"agree": 3, "disagree": 0}, "on_each_pair's_order": {"agree": 2, "disagree": 0, "too_close_to_tell": 1}, "mean_difference": 0.0867, "mean_absolute_difference_as_percent_of_the_mean_size": 9.3, "mean_absolute_difference_in_changes_between_members_as_percent_of_their_mean_size": 26.3}, "rev-vdW-DF2 against r²SCAN+rVV10": {"on_each_member's_sign": {"agree": 3, "disagree": 0}, "on_each_pair's_order": {"agree": 3, "disagree": 0}, "mean_difference": -0.00667, "mean_absolute_difference_as_percent_of_the_mean_size": 2.9, "mean_absolute_difference_in_changes_between_members_as_percent_of_their_mean_size": 36.8}, "CCSD(T) on a cluster against r²SCAN+rVV10": {"on_each_member's_sign": {"agree": 3, "disagree": 0}, "on_each_pair's_order": {"agree": 2, "disagree": 0, "too_close_to_tell": 1}, "mean_difference": 0.287, "mean_absolute_difference_as_percent_of_the_mean_size": 30.8, "mean_absolute_difference_in_changes_between_members_as_percent_of_their_mean_size": 52.6}, "RPBE against r²SCAN+rVV10": {"on_each_member's_sign": {"agree": 3, "disagree": 0}, "on_each_pair's_order": {"agree": 0, "disagree": 1, "too_close_to_tell": 2}, "mean_difference": 0.55, "mean_absolute_difference_as_percent_of_the_mean_size": 59.1, "mean_absolute_difference_in_changes_between_members_as_percent_of_their_mean_size": 115.8}, "ωB97M-V on a cluster against r²SCAN+rVV10": {"on_each_member's_sign": {"agree": 3, "disagree": 0}, "on_each_pair's_order": {"agree": 2, "disagree": 0, "too_close_to_tell": 1}, "mean_difference": 0.143, "mean_absolute_difference_as_percent_of_the_mean_size": 15.4, "mean_absolute_difference_in_changes_between_members_as_percent_of_their_mean_size": 63.2}}}, {"quantity": "the adsorption energy, in eV", "methods_and_checks": ["Plane-wave PAW DFT on slabs in VASP 6.6.1, with no zero-point terms. A learned potential proposed the structures, r²SCAN+rVV10 converged them, and any other method is a single point on those. Where 17 saddles from the same search were set against experiments, mostly for small molecules on silicon and metals, r²SCAN+rVV10's energy from the gas was off by 0.38 eV on average (70% of their mean size), and too low in 16. Against seven measured activation energies of eliminations from silanes, halodisilanes and germanes in the gas, r²SCAN+rVV10 with zero-point terms was off by 0.18 eV on average (8%), and missed our mark on the changes between like reactions (0.28 eV off, or about 100% of their mean size). On those molecules ωB97M-V (7%) and CCSD(T) (5%) met our marks. The highest step of one atom's removal didn't predict the measured activation energies of eight whole etches of Si and SiO₂, and missed our mark. Three of those, all by halogens or their atoms, had a stage for which no path to a stable product was found, and the other five were off by 0.8 eV on average (about 80%). These checks, and any counts of repeated searches, are from calculations in our DFT code, another code. The quickest 26 of 28 steps that were searched afresh in both codes had the same sort of outcome, though in one a search found only a part of the path. Their r²SCAN+rVV10 barriers and other energies differed by a mean 0.018 eV (under 2%), and by at most 0.05 eV but for two reaction energies (0.13 and 0.28 eV), whose searches probably found different products. The other 2 weren't compared. RPBE has no dispersion term, so can put a state that dispersion binds, as it does a large adsorbed molecule, far too high. The methods' agreement is therefore also counted without it. A value “on a cluster” is a hybrid's on the slab, corrected to the named method on a cluster that is cut from it, and so isn't independent of that hybrid's."], "members": [{"member": "0, (*O)₃SiF, bond to *O (a back bond)", "note": "Its own record lists a doubt. In its adsorbed complex a proton is shared or has passed to a base.", "r²SCAN+rVV10": -0.72, "CCSD(T) on a cluster": -0.53, "HSE06-D3(BJ)": -0.72, "rev-vdW-DF2": -0.64, "RPBE": -0.3, "ωB97M-V on a cluster": -0.58}, {"member": "1, (*O)₂SiF₂, bond to *O (a back bond)", "note": "Its own record lists a doubt. In its adsorbed complex a proton is shared or has passed to a base.", "r²SCAN+rVV10": -0.7, "CCSD(T) on a cluster": -0.51, "HSE06-D3(BJ)": -0.69, "rev-vdW-DF2": -0.65, "RPBE": -0.29, "ωB97M-V on a cluster": -0.55}, {"member": "2, (*O)SiF₃, bond to *O (a back bond)", "note": "Its own record lists a doubt. In its adsorbed complex a proton is shared or has passed to a base.", "r²SCAN+rVV10": -0.94, "CCSD(T) on a cluster": -0.74, "HSE06-D3(BJ)": -0.9, "rev-vdW-DF2": -0.86, "RPBE": -0.39, "ωB97M-V on a cluster": -0.81}], "agreement": {"margin": 0.03, "all methods but CCSD(T) on a cluster and RPBE and ωB97M-V on a cluster": {"on_each_member's_sign": {"agree": 3, "disagree": 0}, "on_each_pair's_order": {"agree": 2, "disagree": 0, "too_close_to_tell": 1}}, "all methods": {"on_each_member's_sign": {"agree": 3, "disagree": 0}, "on_each_pair's_order": {"agree": 2, "disagree": 0, "too_close_to_tell": 1}}, "HSE06-D3(BJ) against r²SCAN+rVV10": {"on_each_member's_sign": {"agree": 3, "disagree": 0}, "on_each_pair's_order": {"agree": 2, "disagree": 0, "too_close_to_tell": 1}, "mean_difference": 0.0167, "mean_absolute_difference_as_percent_of_the_mean_size": 2.1, "mean_absolute_difference_in_changes_between_members_as_percent_of_their_mean_size": 16.7}, "rev-vdW-DF2 against r²SCAN+rVV10": {"on_each_member's_sign": {"agree": 3, "disagree": 0}, "on_each_pair's_order": {"agree": 2, "disagree": 0, "too_close_to_tell": 1}, "mean_difference": 0.07, "mean_absolute_difference_as_percent_of_the_mean_size": 8.9, "mean_absolute_difference_in_changes_between_members_as_percent_of_their_mean_size": 12.5}, "CCSD(T) on a cluster against r²SCAN+rVV10": {"on_each_member's_sign": {"agree": 3, "disagree": 0}, "on_each_pair's_order": {"agree": 2, "disagree": 0, "too_close_to_tell": 1}, "mean_difference": 0.193, "mean_absolute_difference_as_percent_of_the_mean_size": 24.6, "mean_absolute_difference_in_changes_between_members_as_percent_of_their_mean_size": 4.2}, "RPBE against r²SCAN+rVV10": {"on_each_member's_sign": {"agree": 3, "disagree": 0}, "on_each_pair's_order": {"agree": 2, "disagree": 0, "too_close_to_tell": 1}, "mean_difference": 0.46, "mean_absolute_difference_as_percent_of_the_mean_size": 58.5, "mean_absolute_difference_in_changes_between_members_as_percent_of_their_mean_size": 58.3}, "ωB97M-V on a cluster against r²SCAN+rVV10": {"on_each_member's_sign": {"agree": 3, "disagree": 0}, "on_each_pair's_order": {"agree": 2, "disagree": 0, "too_close_to_tell": 1}, "mean_difference": 0.14, "mean_absolute_difference_as_percent_of_the_mean_size": 17.8, "mean_absolute_difference_in_changes_between_members_as_percent_of_their_mean_size": 8.3}}}, {"quantity": "the reaction energy, in eV", "methods_and_checks": ["Plane-wave PAW DFT on slabs in VASP 6.6.1, with no zero-point terms. A learned potential proposed the structures, r²SCAN+rVV10 converged them, and any other method is a single point on those. Where 17 saddles from the same search were set against experiments, mostly for small molecules on silicon and metals, r²SCAN+rVV10's energy from the gas was off by 0.38 eV on average (70% of their mean size), and too low in 16. Against seven measured activation energies of eliminations from silanes, halodisilanes and germanes in the gas, r²SCAN+rVV10 with zero-point terms was off by 0.18 eV on average (8%), and missed our mark on the changes between like reactions (0.28 eV off, or about 100% of their mean size). On those molecules ωB97M-V (7%) and CCSD(T) (5%) met our marks. The highest step of one atom's removal didn't predict the measured activation energies of eight whole etches of Si and SiO₂, and missed our mark. Three of those, all by halogens or their atoms, had a stage for which no path to a stable product was found, and the other five were off by 0.8 eV on average (about 80%). These checks, and any counts of repeated searches, are from calculations in our DFT code, another code. The quickest 26 of 28 steps that were searched afresh in both codes had the same sort of outcome, though in one a search found only a part of the path. Their r²SCAN+rVV10 barriers and other energies differed by a mean 0.018 eV (under 2%), and by at most 0.05 eV but for two reaction energies (0.13 and 0.28 eV), whose searches probably found different products. The other 2 weren't compared. RPBE has no dispersion term, so can put a state that dispersion binds, as it does a large adsorbed molecule, far too high. The methods' agreement is therefore also counted without it. A value “on a cluster” is a hybrid's on the slab, corrected to the named method on a cluster that is cut from it, and so isn't independent of that hybrid's."], "members": [{"member": "0, (*O)₃SiF, bond to *O (a back bond)", "note": "Its own record lists a doubt. In its adsorbed complex a proton is shared or has passed to a base. It's to the lowest product found, which is at another bond or site than the path. The path's own is +0.63 eV in r²SCAN+rVV10.", "r²SCAN+rVV10": 0.07, "HSE06-D3(BJ)": 0.09, "rev-vdW-DF2": 0.09, "RPBE": 0.53}, {"member": "1, (*O)₂SiF₂, bond to *O (a back bond)", "note": "Its own record lists a doubt. In its adsorbed complex a proton is shared or has passed to a base. It's to the lowest product found, which is at another bond or site than the path. The path's own is +0.49 eV in r²SCAN+rVV10.", "r²SCAN+rVV10": 0.02, "HSE06-D3(BJ)": 0.02, "rev-vdW-DF2": 0.01, "RPBE": 0.3}, {"member": "2, (*O)SiF₃, bond to *O (a back bond)", "note": "Its own record lists a doubt. In its adsorbed complex a proton is shared or has passed to a base. It's to the lowest product found. The path's own is +0.71 eV in r²SCAN+rVV10.", "r²SCAN+rVV10": 0.49, "HSE06-D3(BJ)": 0.49, "rev-vdW-DF2": 0.41, "RPBE": 0.03}], "agreement": {"margin": 0.03, "all methods but RPBE": {"on_each_member's_sign": {"agree": 2, "disagree": 0, "too_close_to_tell": 1}, "on_each_pair's_order": {"agree": 3, "disagree": 0}}, "all methods": {"on_each_member's_sign": {"agree": 1, "disagree": 0, "too_close_to_tell": 2}, "on_each_pair's_order": {"agree": 1, "disagree": 2}}, "HSE06-D3(BJ) against r²SCAN+rVV10": {"on_each_member's_sign": {"agree": 2, "disagree": 0, "too_close_to_tell": 1}, "on_each_pair's_order": {"agree": 3, "disagree": 0}, "mean_difference": 0.00667, "mean_absolute_difference_as_percent_of_the_mean_size": 3.4, "mean_absolute_difference_in_changes_between_members_as_percent_of_their_mean_size": 4.3}, "rev-vdW-DF2 against r²SCAN+rVV10": {"on_each_member's_sign": {"agree": 2, "disagree": 0, "too_close_to_tell": 1}, "on_each_pair's_order": {"agree": 3, "disagree": 0}, "mean_difference": -0.0233, "mean_absolute_difference_as_percent_of_the_mean_size": 19.0, "mean_absolute_difference_in_changes_between_members_as_percent_of_their_mean_size": 21.3}, "RPBE against r²SCAN+rVV10": {"on_each_member's_sign": {"agree": 1, "disagree": 0, "too_close_to_tell": 2}, "on_each_pair's_order": {"agree": 1, "disagree": 2}, "mean_difference": 0.0933, "mean_absolute_difference_as_percent_of_the_mean_size": 206.9, "mean_absolute_difference_in_changes_between_members_as_percent_of_their_mean_size": 195.7}}}]}